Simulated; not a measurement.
{"formula": "CsInP2S7", "space_group": "C2", "property": "electric field gradients and quadrupole couplings", "method": {"name": "r²SCAN+rVV10", "program": "dft", "known_error": "In our tests on 74 crystals, 83 quadrupole couplings of various elements lay typically 10% from the measured ones, and within 25% four times in five, though small ones can be far off."}, "notes": ["The gradients are for atoms at rest. Vzz is the tensor's principal value of largest size. A coupling is the size of eQVzz/h, for the isotope's tabulated quadrupole moment Q (Stone, IAEA, INDC(NDS)-0833, 2021). A site's number counts its element's sites in the structure's order.", "Spin–orbit coupling is left out, which can move the gradients at and beside In. In our tests it moved some heavy elements' by next to nothing, and Bi's in Bi₂Se₃ by over half.", "The remaining notes are on the crystal's structure and ground state.", "The gap in r²SCAN+rVV10 is typically 20 to 30% too narrow, by our tests."], "structure": {"cell": {"a": 8.836, "b": 9.897, "c": 6.597, "beta": 97.85}, "sites": [["Cs", "2a", 0, 0, 0], ["In", "2b", 0, 0.6021, 0.5], ["P", "4c", 0.195, 0.2579, 0.5875], ["S", "2b", 0, 0.1298, 0.5], ["S", "4c", 0.1332, 0.4193, 0.7453], ["S", "4c", 0.1707, 0.6398, 0.2106], ["S", "4c", 0.2015, 0.7879, 0.6627]], "relaxed_in": "r²SCAN+rVV10", "starting_structure": "a calculated one from the Open Quantum Materials Database"}, "values": {"sites": {"Cs": {"Vzz_1e21_V_per_m2": 6.26, "asymmetry": 0.56, "isotope": "133Cs", "quadrupole_coupling_size_MHz": 0.519, "highest_NQR_line_MHz": 0.108}, "In": {"Vzz_1e21_V_per_m2": -2.15, "asymmetry": 0.72, "Vzz_axis": "at 60° to its shortest bond (to S)", "isotope": "115In", "quadrupole_coupling_size_MHz": 40.2, "highest_NQR_line_MHz": 6.41}, "P": {"Vzz_1e21_V_per_m2": 3.26, "asymmetry": 0.22}, "S1": {"Vzz_1e21_V_per_m2": -20.9, "asymmetry": 0.61, "isotope": "33S", "quadrupole_coupling_size_MHz": 35.0, "highest_NQR_line_MHz": 18.6}, "S2": {"Vzz_1e21_V_per_m2": 18.1, "asymmetry": 0.54, "isotope": "33S", "quadrupole_coupling_size_MHz": 30.4, "highest_NQR_line_MHz": 15.9}, "S3": {"Vzz_1e21_V_per_m2": 18.0, "asymmetry": 0.47, "isotope": "33S", "quadrupole_coupling_size_MHz": 30.1, "highest_NQR_line_MHz": 15.6}, "S4": {"Vzz_1e21_V_per_m2": 18.5, "asymmetry": 0.48, "isotope": "33S", "quadrupole_coupling_size_MHz": 31.1, "highest_NQR_line_MHz": 16.1}}}, "ground_state": {"method": "r²SCAN+rVV10", "program": "dft", "energy_above_hull_meV_per_atom": 0, "magnetic_order": "none"}, "notes_on_the_results": {"notes": ["By Löwdin's projections, In's p orbital along the axis of Vzz holds 0.53 electrons, and the two across it 0.52 each on average. These counts move charge from anions to cations, so they compare only between sites with like neighbours, and to about 0.03 electron. In our tests an imbalance of under 0.2 electron followed the gradient poorly."]}, "run_times": {"this_property": ["r²SCAN+rVV10 single point with electric field gradients (11 atoms, 150 k-points): 16 s on 16 vCPUs (Intel Xeon).", "r²SCAN+rVV10 single point (11 atoms, 150 k-points): 15 s on 16 vCPUs (Intel Xeon).", "Together these used 8.3 vCPU-minutes."]}}